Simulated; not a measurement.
{"series": "Permittivity and gap: rutile TiO₂ with 1 M for Ti and 1 Sb for Ti in 16 formula units, in the lowest arrangement found, stress-free", "what_changes": "M", "about": "These values are gathered from the members' own records, and the series may have further members that aren't given here. A pair of members is compared in the methods that have both. The methods disagree on it if two put it in opposite orders, each by more than any stated margin, and it's otherwise too close to tell if one is within that margin. Signs are counted likewise. A percentage is null where the mean size is within the margin. Agreement between methods doesn't show that they're right.", "quantities": [{"quantity": "1000 over the mean static permittivity"}, {"quantity": "the permittivity between fields of ±1 MV/cm along the most polarisable axis", "methods_and_checks": ["DFT in VASP at 0 K, in small ordered cells, from structures that the learned potential PET-MAD proposed. Each functional has its own relaxations. Of the checks against measurements that bear on such cells, r²SCAN+rVV10 passed none and missed 1, as the members' records say. A doped cell is one arrangement in one shape of cell, either of which can decide the sign of a change."], "agreement": {"margin": 6.3, "all methods": {"on_each_pair's_order": {"agree": 10, "disagree": 3, "too_close_to_tell": 2}}}}, {"quantity": "the gap, in eV", "methods_and_checks": ["DFT in VASP at 0 K, in small ordered cells, from structures that the learned potential PET-MAD proposed. Each functional has its own relaxations, but for the hybrids and any G₀W₀, which are on the r²SCAN+rVV10 structures. Of the checks against measurements that bear on such cells, HSE06 passed 1 and missed none, as the members' records say. A doped cell is one arrangement in one shape of cell, either of which can decide the sign of a change."], "agreement": {"margin": 0.02, "all methods": {"on_each_pair's_order": {"agree": 6, "disagree": 1, "too_close_to_tell": 8}}}}]}